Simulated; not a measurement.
{"title": "the first reaction of Br₂ near the Si–Si back bond of (*Si)SiF₃, on Si(111), with one F on each top Si atom (after 2 F₂)", "sort": "an etchant's first reaction at a bond", "process": "chemical etching, by neutral molecules or atoms in a vacuum, with no ions, light or solvent", "equation": "the surface + Br₂(g) → 2 Br (together on the site's own Si46), with the surface's Si43–Si46 (the named bond) and Si46–F75 parted, which frees SiBr₂F₂, with the surface's Si43–F75 formed", "notation": "A star marks an atom that is bound to the rest of the solid, a dot a dangling bond, and (g) one molecule or atom in the gas.", "surface": "Si(111), with one F on each top Si atom. The surface had already been through (*Si)₃SiF + F₂(g) → (*Si)₂SiF₂ + *SiF. Then came (*Si)₂SiF₂ + F₂(g) → (*Si)SiF₃ + *SiF. Each earlier step gave the lowest such product that a search found, whatever its barrier. A freer search of one of those steps ended with another bond broken, and the search for this step didn't start from that form, whatever its energy.", "molecules": ["Br₂, bromine"], "method": {"slab": "The slab was cut from the bulk crystal, with 3 bilayers and an H-capped back. The lowest bilayer and its H are held. For this record DFT relaxed all but the 27 held atoms of the slab's 76 (Si₅₄H₉F₁₃), in a periodic cell of 11.53 by 11.53 Å at 120° (1.15 nm²) that is 27.5 Å high. The cell's sides and the held atoms' places were set beforehand, with our DFT code, another plane-wave PAW code.", "dft": "Plane-wave PAW DFT in VASP 6.6.1, with a cutoff of 500 eV, a 2×2 mesh of k-points shifted from Γ by 0.5 and 0.5 of a step, Gaussian smearing of 0.01 eV and a dipole correction. Each gas is one molecule in a box, at the same cutoff. The PAW datasets are VASP's Br_GW, F_GW_new, H_GW and Si, whose projectors are applied in real space on slabs. Structures were converged on r²SCAN+rVV10's own forces, to 0.03 eV/Å unless a doubt says otherwise, by our optimiser, in which a learned potential only chooses the next point. Each energy is then a single point from a fresh start, with its total moment held at a whole number. Where a closed shell on a slab had orbitals that polarise easily, or a narrow gap, a start with opposed moments was tried too, and a triplet if that won, if the gap was narrow or, in r²SCAN+rVV10, if one atom had filled and empty levels close together. A molecule with a small gap was tried at other total moments. Other methods began from r²SCAN+rVV10's moments, and on a slab kept an open shell's total. The lowest state is given, and that search can miss a lower one. The values in HSE06-D3(BJ), rev-vdW-DF2 and RPBE are such single points on r²SCAN+rVV10's structures, and not those methods' own minima or saddles. RPBE has no dispersion term, so can put a state that dispersion binds, as it does a large adsorbed molecule, far too high. Short launches in RPBE start each run, seed its spins, and print the charges of r²SCAN+rVV10's orbitals, which they then hold still. Their energies and forces, of which VASP can warn, aren't used. HSE06's exact exchange is on VASP's coarser grid (PRECFOCK = Fast), which by an estimate puts about 1% of such cases off by 0.02 to 0.05 eV, or over 10% of a small value.", "search": "Paths were searched with the potential PET-MAD (PET-MAD-S 1.6, learned from r²SCAN without spin), with D3(BJ) added. From 3 choices of reacting atoms it relaxed 112 poses with the bonds half made, tried to climb from 19 of them to saddles, and drove the bonds from 10 other starts, and found 22 paths, repeats included. The choices were of these sorts: end on; side on. 5 of the lowest paths were then tried in DFT. The record gives one that runs downhill from the gas if there is one, and otherwise the lowest, preferring those without side reactions. Each saddle has a negative curvature in DFT, and was followed down on both sides. A lower path, or another reaction altogether, may exist. Any barrier between the gas and the path's start wasn't searched for in DFT. Beside those counts, a second search from 40 new starts, with another learned potential, offered DFT two further paths. The path that is given came from it. Paths that begin after some other reaction were refused. That was so for 3 of the first search's tries, so another reaction may come first.", "clusters": "A value “on a cluster” is the slab's in HSE06-D3(BJ), plus the named method's less HSE06-D3(BJ)'s on H9Br2F3Si5, which is cut from each structure around the reacting atoms, with H on its 9 cut bonds. A gas is its own cluster. Those runs are PySCF's, all-electron and scalar-relativistic (X2C), with density fitting and no counterpoise correction. The functionals are in x2c-TZVPPall with added diffuse functions, and the VV10 and rVV10 terms are evaluated on densities that were converged without them. Whatever the cluster leaves out, such as most of a molecule's binding by dispersion, stays the hybrid's. As a test of the cut, the change from r²SCAN+rVV10 to HSE06-D3(BJ) in the reaction energy differs by 0.01 eV between cluster and slab, or 0% of that value. In six steps of deposition, ωB97M-V's values on a cluster lay a mean 0.07 eV (6%) from its values on the whole slab in our DFT code, mostly binding more, and 0.19 eV (25%) for one adsorption.", "zero_point_terms": "They are harmonic, from the vibrations of 7 atoms at and around the reacting bonds, with all the others held. DFT's are from central differences of 0.03 Å, which soften the turning of an X–H, so that a free H₂'s or HF's reads up to about 200i cm⁻¹. "}, "known_errors": ["Where 17 saddles from the same search were set against experiments, mostly for small molecules on silicon and metals, r²SCAN+rVV10's energy from the gas was off by 0.38 eV on average (70% of their mean size), and too low in 16. Against seven measured activation energies of eliminations from silanes, halodisilanes and germanes in the gas, r²SCAN+rVV10 with zero-point terms was off by 0.18 eV on average (8%), and missed our mark on the changes between like reactions (0.28 eV off, or about 100% of their mean size). On those molecules ωB97M-V (7%) and CCSD(T) (5%) met our marks. The highest step of one atom's removal didn't predict the measured activation energies of eight whole etches of Si and SiO₂, and missed our mark. Three of those, all by halogens or their atoms, had a stage for which no path to a stable product was found, and the other five were off by 0.8 eV on average (about 80%). These checks, and any counts of repeated searches, are from calculations in our DFT code, another code. The quickest 26 of 28 steps that were searched afresh in both codes had the same sort of outcome, though in one a search found only a part of the path. Their r²SCAN+rVV10 barriers and other energies differed by a mean 0.018 eV (under 2%), and by at most 0.05 eV but for two reaction energies (0.13 and 0.28 eV), whose searches probably found different products. The other 2 weren't compared.", "In a random 44 steps with a whole barrier, a harder search from another seed moved that by a mean 0.04 eV (3%), and lowered no highest saddle by over 0.05 eV, but in two it found only a barrier 0.3 or 0.5 eV (5 or 48%) higher. Of eight with a partial or stray path, it lowered one by 1.05 eV (75% of those barriers' mean). Of 11 with no barrier, it gave a saddle in one. ", "Energies are electronic ones, extrapolated to no smearing, with no zero-point, thermal or entropy terms and no spin–orbit coupling. They hold for this slab and coverage, and the slab's size wasn't varied for this case.", "A surface that earlier steps prepared may not be in its lowest form. ", "Only this bond was searched, so the etchant may react more easily at another. "], "doubts": ["The full, ordered layer is an idealised ending.", "In the surface before the step F74 lies 2.4 Å under Si46, where it may not get directly from the gas.", "Some of these results are doubtful; see the notes after them."], "reacting_bonds": {"mechanism_searched": "A search for the cleavage of just this bond found no path from the whole etchant and surface. So this one asked only for one Br–Br bond's parting beside it, and the equation tells what followed. A further try then did find a path for that cleavage, which has a record of its own.", "how_the_search_began": "end on", "bonds_to_break": ["Br77–Br78"], "pairs_that_the_search_drew_together": ["Si46–Br77"]}, "outcome": "One saddle was found on the path.", "values": [{"quantity": "barrier", "definition": "The energy of the saddle less that of the path's start.", "eV": {"r²SCAN+rVV10": 1.28, "HSE06-D3(BJ)": 1.58, "rev-vdW-DF2": 1.24, "RPBE": 1.32, "ωB97M-V on a cluster": null}, "agreement": "The slab's 3 methods with dispersion span 0.34 eV, or 27% of r²SCAN+rVV10's value.", "zero_point_term_to_add_eV": {"r²SCAN+rVV10": -0.03}}, {"quantity": "saddle's energy from the gas", "definition": "The energy of the saddle less that of the reactants apart. It's negative where the saddle lies below the gas's level.", "eV": {"r²SCAN+rVV10": 1.05, "HSE06-D3(BJ)": 1.32, "rev-vdW-DF2": 1.02, "RPBE": 1.47, "ωB97M-V on a cluster": null}, "agreement": "The slab's 3 methods with dispersion agree on the sign, and span 0.30 eV, or 29% of r²SCAN+rVV10's value. RPBE, without dispersion, has the same sign as r²SCAN+rVV10.", "zero_point_term_to_add_eV": {"r²SCAN+rVV10": -0.02}}, {"quantity": "reverse barrier", "definition": "The energy of the saddle less that of the path's end.", "eV": {"r²SCAN+rVV10": 3.99, "HSE06-D3(BJ)": 4.15, "rev-vdW-DF2": 3.71, "RPBE": 3.89, "ωB97M-V on a cluster": null}, "agreement": "The slab's 3 methods with dispersion span 0.44 eV, or 11% of r²SCAN+rVV10's value.", "zero_point_term_to_add_eV": {"r²SCAN+rVV10": -0.04}}, {"quantity": "largest rise", "definition": "Each method's own largest rise from one state to a later one, between the reactants and the products, among the states that it calculated. In r²SCAN+rVV10 it's from the path's start to the saddle.", "eV": {"r²SCAN+rVV10": 1.28, "HSE06-D3(BJ)": 1.58, "rev-vdW-DF2": 1.24, "RPBE": 1.47, "ωB97M-V on a cluster": null}, "agreement": "The slab's 3 methods with dispersion span 0.34 eV, or 27% of r²SCAN+rVV10's value.", "zero_point_term_to_add_eV": {"r²SCAN+rVV10": -0.03}}, {"quantity": "adsorption energy", "definition": "The energy of the path's start less that of the reactants apart. It's negative where the gas binds, before it reacts. Only places near the reacting sites were searched.", "eV": {"r²SCAN+rVV10": -0.24, "HSE06-D3(BJ)": -0.26, "rev-vdW-DF2": -0.22, "RPBE": 0.15, "ωB97M-V on a cluster": -0.26}, "agreement": "The slab's 3 methods with dispersion agree on the sign, and span 0.04 eV, or 17% of r²SCAN+rVV10's value. RPBE, without dispersion, has the opposite sign to r²SCAN+rVV10.", "zero_point_term_to_add_eV": {"r²SCAN+rVV10": 0.01}}, {"quantity": "reaction energy", "definition": "The energy of the path's end less that of the reactants apart. It's negative where the step releases energy. The product is the minimum in which this path ends, and may not be the lowest.", "eV": {"r²SCAN+rVV10": -2.95, "HSE06-D3(BJ)": -2.83, "rev-vdW-DF2": -2.69, "RPBE": -2.42, "ωB97M-V on a cluster": -2.99}, "agreement": "The slab's 3 methods with dispersion agree on the sign, and span 0.26 eV, or 9% of r²SCAN+rVV10's value. RPBE, without dispersion, has the same sign as r²SCAN+rVV10.", "zero_point_term_to_add_eV": {"r²SCAN+rVV10": 0.02}}], "rate_constants": {"about": "log₁₀ of rates in s⁻¹ over one saddle at one site, by harmonic transition-state theory. Each takes its method's energies, and r²SCAN+rVV10's quantum vibrations of the atoms that the zero-point terms cover, with those under 50 cm⁻¹ raised to that. The spread is that of the methods with dispersion. It isn't the whole error, since tunnelling, other paths, anharmonic motion and the other atoms' entropy are left out. None is given where a barrier is too low for the theory, or from a molecule that the method binds by under 3kT. They haven't been checked against measurements, and aren't rates of growth or etching.", "tables": [{"of": "From the gas over the saddle. It's for a free site and an ideal gas at 1 Torr, and holds while adsorbed molecules mostly desorb again. None is given where they would mostly fill the site.", "rates": [{"celsius": 25, "log10_per_second": {"r²SCAN+rVV10": -15.7, "HSE06-D3(BJ)": -20.4, "rev-vdW-DF2": -15.3, "RPBE": -22.9}, "spread_in_decades": 5.1}, {"celsius": 250, "log10_per_second": {"r²SCAN+rVV10": -7.8, "HSE06-D3(BJ)": -10.5, "rev-vdW-DF2": -7.6, "RPBE": -11.9}, "spread_in_decades": 2.9}, {"celsius": 600, "log10_per_second": {"r²SCAN+rVV10": -3.5, "HSE06-D3(BJ)": -5.1, "rev-vdW-DF2": -3.4, "RPBE": -6.0}, "spread_in_decades": 1.7}]}, {"of": "From the path's start over the saddle. The molecule can desorb instead, so this doesn't rank gases by how readily they react.", "rates": [{"celsius": 25, "log10_per_second": {"r²SCAN+rVV10": -8.8, "HSE06-D3(BJ)": -13.9, "rev-vdW-DF2": -8.1, "RPBE": null}, "spread_in_decades": 5.8}, {"celsius": 250, "log10_per_second": {"r²SCAN+rVV10": 0.4, "HSE06-D3(BJ)": -2.5, "rev-vdW-DF2": 0.8, "RPBE": null}, "spread_in_decades": 3.3}, {"celsius": 600, "log10_per_second": {"r²SCAN+rVV10": 5.3, "HSE06-D3(BJ)": 3.6, "rev-vdW-DF2": null, "RPBE": null}}]}, {"of": "Backwards from the path's end over the saddle.", "rates": [{"celsius": 25, "log10_per_second": {"r²SCAN+rVV10": -54.1, "HSE06-D3(BJ)": -56.8, "rev-vdW-DF2": -49.4, "RPBE": -52.4}, "spread_in_decades": 7.4}, {"celsius": 250, "log10_per_second": {"r²SCAN+rVV10": -25.2, "HSE06-D3(BJ)": -26.7, "rev-vdW-DF2": -22.5, "RPBE": -24.2}, "spread_in_decades": 4.2}, {"celsius": 600, "log10_per_second": {"r²SCAN+rVV10": -9.8, "HSE06-D3(BJ)": -10.7, "rev-vdW-DF2": -8.2, "RPBE": -9.3}, "spread_in_decades": 2.5}]}]}, "notes": ["ωB97M-V on a cluster gave no energy for the saddle. A closed shell or a doublet on the cluster can't stand for the slab's spin.", "HSE06-D3(BJ)'s values, and any that build on them, are less sure for the saddle, where r²SCAN+rVV10's gap is under 0.3 eV, since exact exchange on so few k-points can open a false gap."], "states": {"about": "All of these are r²SCAN+rVV10's, unless a key names another method. An atom's number is its place in the cell, and a bonded neighbour is any atom within about 1.3 times the sum of the covalent radii, which at a saddle can be a mere contact. Energies count from the surface before the step, with any arriving gas far away. An imaginary wavenumber is from DFT's curvature along a direction that the optimiser's model gave, so its size is roughly a lower limit. An atom's moment is that within its Voronoi cell. A slab's gap and edges are those of the whole thin slab at its k-points, surface states and underside included, so they aren't the material's own. Those points omit Γ, so they can overstate even the slab's gap, and serve only to compare states. Where a molecule has no bound empty level, its LUMO is a state of its box. The dipole is the whole cell's, and is positive where its positive end is on top. Bader's charges are left out where their basins were doubtful, and on a slab with covalent bonds between like atoms, where their signs can mislead. Hirshfeld's are on another scale, and are usually several times smaller. ", "in_order": [{"state": "the surface before the step", "is": "a minimum", "bonded_neighbours_Å": {"Si46": "F64 1.58, F75 1.58, F73 1.58, Si43 2.37"}, "hirshfeld_charges_e": {"Si46": 0.47}, "gap_eV": {"r²SCAN+rVV10": 1.5, "HSE06-D3(BJ)": 1.94}, "band_edges_from_the_vacuum_eV": {"r²SCAN+rVV10": {"highest_filled": -7.06, "lowest_empty": -5.55}, "HSE06-D3(BJ)": {"highest_filled": -7.45, "lowest_empty": -5.51}}, "dipole_e_Å": -1.27}, {"state": "the arriving gas", "is": "a molecule of Br₂", "lengths_Å": {"Br77–Br78": 2.29}, "bonded_neighbours_Å": {"Br77": "Br78 2.29", "Br78": "Br77 2.29"}, "hirshfeld_charges_e": {"Br77": 0.0, "Br78": 0.0}, "homo_lumo_gap_eV": {"r²SCAN+rVV10": 2.64, "HSE06-D3(BJ)": 3.7}}, {"state": "the path's start", "is": "a minimum", "energy_eV": -0.24, "lengths_Å": {"Br77–Br78": 2.29, "Si46–Br77": 4.14}, "bonded_neighbours_Å": {"Si46": "F64 1.58, F75 1.58, F73 1.58, Si43 2.36", "Br77": "Br78 2.29", "Br78": "Br77 2.29"}, "hirshfeld_charges_e": {"Si46": 0.46, "Br77": 0.02, "Br78": 0.01}, "gap_eV": {"r²SCAN+rVV10": 1.5, "HSE06-D3(BJ)": 1.94}, "dipole_e_Å": -1.25}, {"state": "the saddle", "is": "a saddle", "energy_eV": 1.05, "lengths_Å": {"Br77–Br78": 2.57, "Si46–Br77": 2.33}, "imaginary_wavenumber_per_cm": 297, "bonded_neighbours_Å": {"Si46": "F64 1.56, F73 1.59, F75 1.59, Br77 2.33, Si43 2.91", "Br77": "Si46 2.33, Br78 2.57", "Br78": "Br77 2.57"}, "hirshfeld_charges_e": {"Si46": 0.51, "Br77": 0.08, "Br78": -0.12}, "moments_muB": {"cell": 0.0, "Br78": 0.48, "Si43": -0.33, "Br77": 0.23}, "gap_eV": {"r²SCAN+rVV10": 0.12, "HSE06-D3(BJ)": 0.22}, "dipole_e_Å": -1.29}, {"state": "the path's end", "is": "a minimum", "energy_eV": -2.95, "lengths_Å": {"Br77–Br78": 3.63, "Si46–Br77": 2.17}, "bonded_neighbours_Å": {"Si46": "F64 1.57, F73 1.59, Br78 2.16, Br77 2.17", "Br77": "Si46 2.17", "Br78": "Si46 2.16"}, "hirshfeld_charges_e": {"Si46": 0.45, "Br77": -0.02, "Br78": -0.03}, "gap_eV": {"r²SCAN+rVV10": 1.51, "HSE06-D3(BJ)": 1.95}, "dipole_e_Å": -0.92, "other_bonds_since_the_reactants": "Si43–F75 and Si46–Br78 formed, and Si43–Si46 and Si46–F75 parted"}]}, "structures": {"about": "Positions in Å of the reacting groups and the atoms that hold them, with the vacuum along +z. The minima and saddles are r²SCAN+rVV10's. The slab is periodic in its plane, so two bonded atoms may be printed a cell apart.", "the path's start": "Si43 1.69 5.53 14.05; Si46 2.70 4.88 16.08; F64 1.83 5.63 17.15; F73 4.18 5.42 16.28; F75 2.61 3.36 16.48; Br77 5.62 2.90 18.26; Br78 5.84 4.95 19.26", "the saddle": "Si43 1.71 5.48 13.99; Si46 2.80 4.78 16.59; F64 1.79 5.70 17.34; F73 4.04 5.65 16.10; F75 2.07 3.40 16.29; Br77 3.98 3.75 18.32; Br78 5.53 5.65 19.09", "the path's end": "Si43 1.60 5.44 13.88; Si46 3.53 5.34 17.68; F64 1.98 5.15 17.46; F73 4.11 5.87 16.31; F75 2.35 4.26 14.70; Br77 4.44 3.42 18.12; Br78 3.88 6.84 19.20"}, "notes_on_the_results": {"doubts": ["By the path's end, Si43–Si46 and Si46–F75 parted too. The search didn't ask for that, and the energies include it.", "The single point of the saddle, whose energy is the one used, lies 0.22 eV below the run that made its structure, so the two are probably in different electronic states."]}, "run_times": ["search for the lowest product with the learned potential PET-MAD and D3(BJ), 4 runs (74 to 78 atoms): 144 to 316 s each on 16 vCPUs (AMD EPYC, Intel Xeon).", "relaxations with the learned potential PET-MAD and D3(BJ) (76 atoms): 136 s on 8 vCPUs (AMD EPYC).", "search for the step's paths with the learned potential PET-MAD and D3(BJ), 2 runs (78 atoms): 1,459 to 4,474 s each on 16 vCPUs (AMD EPYC).", "starts for a second search with the learned potential PET-MAD and D3(BJ), 2 runs (78 atoms): 248 to 264 s each on 8 vCPUs (AMD EPYC).", "searches for saddles and their ends with a learned potential, and not DFT, 2 runs (78 atoms): 57 to 119 s each on one shared H100.", "single points on a second search's paths with the learned potential PET-MAD and D3(BJ), 2 runs (78 atoms): 39 to 52 s each on 4 vCPUs (AMD EPYC).", "first guesses at the step's saddles with the learned potential PET-MAD and D3(BJ) (78 atoms): 251 s on 16 vCPUs (AMD EPYC).", "relaxations with a learned potential, and not DFT (73 atoms): 38 s on one shared H100.", "checks of the proposed structures with the learned potential PET-MAD and D3(BJ) (78 atoms): 36 s on 8 vCPUs (Intel Xeon).", "single points of a molecule or a capped cluster in HSE06-D3(BJ), ωB97M-V, r²SCAN+rVV10, in a triple-zeta basis, in PySCF, 2 runs (2 to 17 atoms): 13 to 94 s each on 8 vCPUs (AMD EPYC, Intel Xeon).", "single points of a molecule or a capped cluster in HSE06-D3(BJ), ωB97M-V, r²SCAN+rVV10, in a triple-zeta basis, in PySCF, 2 runs (19 atoms): 160 to 182 s each on 16 vCPUs (AMD EPYC).", "search for open lines to the bond with the learned potential PET-MAD and D3(BJ) (78 atoms): 436 s on 16 vCPUs (AMD EPYC)."]}